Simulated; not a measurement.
{"formula": "K2Se", "space_group": "Fm-3m", "property": "relaxed structure and ground state", "method": {"name": "revPBE+D3", "program": "dft", "in_general": "The crystal is relaxed with density functional theory in a plane-wave PAW code, using revPBE+D3, with spin. That is revPBE, a GGA functional, with the D3(BJ) correction for dispersion forces. DFT starts from a learned potential's guess (PET-MAD or PET-OMat) where that lies near the starting structure, and from the starting structure too where the guess goes far. A few collinear magnetic orders are tried wherever a moment survives, and the relaxation keeps the starting symmetry unless such an order lowers it. All this is at 0 K, for perfectly ordered crystals, without zero-point energy, spin–orbit coupling or a Hubbard U."}, "values": {"volume_Å3_per_atom": 37.01, "density_g_per_cm3": 2.35, "formation_energy_eV_per_atom": -1.129, "band_gap_eV": 2.41, "least_direct_gap_eV": 2.56, "magnetic_order": "none"}, "structure": {"cell": {"a": 7.63}, "sites": [["K", "8c", 0.25, 0.25, 0.25], ["Se", "4a", 0, 0, 0]], "relaxed_in": "revPBE+D3", "starting_structure": "a measured one from the Crystallography Open Database", "before_relaxation": {"space_group": "Fm-3m", "cell": {"a": 7.676}, "sites": [["K", "8c", 0.25, 0.25, 0.25], ["Se", "4a", 0, 0, 0]]}}, "measured": ["Measured at an unlisted temperature: a = 7.676 Å (Zintl et al., Zeitschrift für Elektrochemie und angewandte physikalische Chemie 40, 588, 1934; COD 1011376). Cells that old were often given in kX units, and so may be 0.2% too short. The relaxed volume is 1.8% smaller."], "notes_on_the_results": {"notes": ["Relaxed K₂Se: space group Fm-3m, 3 atoms in the primitive cell, 37.01 Å³ per atom, 2.35 g/cm³", "Neighbours: K has 4 Se at 3.30 Å [KSe₄ tetrahedron]. Se has 8 K at 3.30 Å [SeK₈ cube]. The shortest K–K distance is 3.81 Å.", "Formation energy: −1.129 eV per atom, from bcc K (space group Im-3m) and trigonal Se (space group P3_121).", "Magnetism: no moments survive from a start with parallel spins.", "Band gap (revPBE+D3): 2.41 eV, indirect, from X to Γ. The least direct gap is 2.56 eV, at Γ."]}, "run_times": {"this_calculation": ["revPBE+D3 single point (3 atoms, 5×5×5 k-mesh, spin-polarised): 3 s on 4 vCPUs (Intel Xeon).", "revPBE+D3 relaxation, 2 runs (3 atoms): 3 s (5×5×5 k-mesh, 4 steps) and 3 s (7×7×7 k-mesh, 2 steps) on 4 vCPUs (Intel Xeon).", "revPBE+D3 single point with band energies, 2 runs (3 atoms, 5×5×5 k-mesh): 1 s (bands at 5 k-points) and 2 s (bands at 30 k-points) on 4 vCPUs.", "s-dftd3, D3 dispersion energies at several volumes (3 atoms): 1 s on 4 vCPUs (AMD EPYC).", "Together these used 52 vCPU-seconds."]}}